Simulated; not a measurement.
{"formula": "Cu3Ru4O12", "space_group": "Im-3", "property": "magnetic moments under pressure", "method": {"name": "r²SCAN, from cells of slightly less and more volume with the shape and atoms relaxed, at 0 K", "program": "dft", "known_error": "In our tests of r²SCAN on three strongly magnetic metals, the net moment's fall with pressure was within 12% of the measured one in two of them, but three times too small in YFe₂, and in 29 crystals whose d ln m/d ln V was 1 or more, another meta-GGA found no magnetic order in half, and typically differed by a factor of two in the rest."}, "notes": ["The remaining notes are on the crystal's structure and ground state.", "Without a U, r²SCAN can turn an insulating oxide or halide with moments into a metal.", "r²SCAN can give a metal moments that are too large, or that the real one lacks, and can choose the wrong order."], "caution": "The crystal's structure or ground state is in some doubt; see the notes after the results.", "values": {"log_moment_slope_with_log_volume": 0.75, "hydrostatic_bulk_modulus_GPa": 241}, "structure": {"cell": {"a": 7.341}, "sites": [["Cu", "6b", 0, 0.5, 0.5], ["Ru", "8c", 0.25, 0.25, 0.25], ["O", "24g", 0, 0.1783, 0.3156]], "relaxed_in": "r²SCAN", "starting_structure": "a calculated one from the Alexandria database"}, "ground_state": {"method": "r²SCAN", "program": "dft", "energy_above_hull_meV_per_atom": 0, "magnetic_order": "ferrimagnetic"}, "notes_on_the_results": {"notes": ["With 2% less and more volume (steps of 0.02 in ln V), and the shape and atoms relaxed, in the same magnetic order, the pressure changes by +5.05 and −4.60 GPa, which is a bulk modulus of 241 GPa.", "The integral of the spin density's size, which is 0.49 μB per atom, changes by −1.53% when squeezed and by +1.48% when stretched, so d ln m/d ln V is 0.75. The net moment changes by −0.002 and 0.000 μB per formula unit.", "The remaining notes are on the crystal's structure and ground state.", "The Ru ions lie on a symmetry axis and, by a rough count from the net moment, may have their d level partly filled, and no run started from a Jahn–Teller distortion that alternates from ion to ion. So r²SCAN could have missed a gap that needs such a distortion, or an order of the orbitals or charges.", "The ground state leaves out spin–orbit coupling, which is strong on Ru, and can change or remove the moments, and with them the order and any gap."]}, "run_times": {"this_property": ["r²SCAN relaxation in a fixed cell, 3 runs (19 atoms, 8×8×8 k-mesh, spin-polarised, 3 steps): 23 to 24 s each on 16 vCPUs (AMD EPYC), summing to 70 s."]}}